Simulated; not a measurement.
{"formula": "HfRu", "space_group": "Pm-3m", "property": "relaxed structure and ground state", "method": {"name": "OFR2", "program": "VASP 6.6.1", "in_general": "The crystal is relaxed with density functional theory in VASP, a plane-wave PAW code, using OFR2, a meta-GGA functional that takes the density's Laplacian in place of the orbitals' kinetic energy, with spin. DFT starts from a learned potential's guess (PET-MAD or PET-OMat) where that lies near the starting structure, and from the starting structure too where the guess goes far. A few collinear magnetic orders are tried wherever a moment survives, and the relaxation keeps the starting symmetry unless such an order lowers it. All this is at 0 K, for perfectly ordered crystals, without zero-point energy, spin–orbit coupling, a Hubbard U or long-range dispersion forces. VASP gives the energies, forces and stresses, and our own optimiser moves the atoms and the cell, with the stress corrected for the finite cutoff. In our tests 14 of 17 magnets with up to four atoms gave a result, for 4 to 38 core-hours each, and most larger ones hadn't after three hours on 16 CPUs. Its stress missed its energy's slope by enough to move the volumes of elemental H, Mn and Fe by 4 to 5%, and its forces on Zr were noisy by up to 0.08 eV/Å. Two elements that it doesn't take here converged in it to energies that seem too low by over 0.1 eV per atom, and a compound could do the same.", "caveats": ["In our tests this functional took one or more elements, which it isn't run on, to energies that seem too low by over 0.1 eV per atom. A compound could do the same."]}, "structure": {"cell": {"a": 3.213}, "sites": [["Hf", "1a", 0, 0, 0], ["Ru", "1b", 0.5, 0.5, 0.5]], "relaxed_in": "OFR2", "starting_structure": "a measured one from the Crystallography Open Database", "before_relaxation": {"space_group": "Pm-3m", "cell": {"a": 3.233}, "sites": [["Hf", "1a", 0, 0, 0], ["Ru", "1b", 0.5, 0.5, 0.5]]}}, "values": {"volume_Å3_per_atom": 16.59, "density_g_per_cm3": 13.99, "formation_energy_eV_per_atom": -0.795, "band_gap_eV": 0.0, "magnetic_order": "none"}, "measured": ["Measured at an unlisted temperature: a = 3.233 Å (Moscow university chemistry bulletin 27, 96, 1972; COD 1538250). The relaxed volume is 1.8% smaller."], "notes_on_the_results": {"notes": ["Relaxed HfRu: space group Pm-3m, 2 atoms in the primitive cell, 16.59 Å³ per atom, 13.99 g/cm³", "Neighbours: Hf has 8 Ru at 2.78 Å and 6 Hf at 3.21 Å. Ru has 8 Hf at 2.78 Å and 6 Ru at 3.21 Å.", "Formation energy: −0.795 eV per atom, from hcp Hf (space group P6_3/mmc) and hcp Ru (space group P6_3/mmc).", "Magnetism: no moments. No lower state came from starting with parallel spins.", "Band gap (OFR2): none, so it is a metal. Its electrons could fill whole bands, but these overlap the next by at least 1.71 eV. The density of states at the Fermi level, averaged over about 0.1 eV, is 0.18 per eV per atom."]}, "run_times": {"this_calculation": ["VASP, OFR2 single point, 3 runs (2 atoms, light settings): from 17 s (1,372 k-points) to 29 s (1,372 k-points, spin-polarised) on 4 vCPUs (Intel Xeon), summing to 70 s.", "The learned potential PET-OMat, finite-difference Hessian to precondition DFT's relaxation, 2 runs (2 atoms): 9 to 11 s each on 4 vCPUs.", "VASP, OFR2 relaxation, 2 runs (2 atoms, 3 steps): 52 s (1,372 k-points) and 2.7 min (3,456 k-points) on 4 vCPUs.", "VASP, OFR2 single point with band energies (2 atoms, 1,372 k-points, bands at 140 k-points): 70 s on 4 vCPUs (AMD EPYC).", "Together these used 25 vCPU-minutes."]}}